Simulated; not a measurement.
{"formula": "CuMgO2", "space_group": "I4_1/amd", "property": "band gap", "method": {"name": "HSE06, without phonons or spin–orbit coupling", "program": "dft", "known_error": "In our tests on nine magnetic oxides of copper, HSE06's gap was always wider than the measured one, by 1.4 eV on average."}, "notes": ["Whether the gap is direct is judged in the zone of the magnetic cell, which is twice as large as the crystal's primitive cell and folds its bands.", "Excitations within a partly filled d shell can absorb light far below this gap.", "The remaining notes are on the crystal's structure and ground state.", "r²SCAN can choose the wrong magnetic order, or give one to a crystal that really has none."], "values": {"band_gap_eV": 3.05, "gap_type": "direct", "least_direct_gap_eV": 3.05, "sizes_of_the_largest_moments_within_atomic_spheres_μB": {"Cu": 0.7}}, "structure": {"origin_choice": 2, "cell": {"a": 4.013, "c": 9.468}, "sites": [["Cu", "4a", 0, 0.75, 0.125], ["Mg", "4b", 0, 0.25, 0.375], ["O", "8e", 0, 0.25, 0.1423]], "relaxed_in": "r²SCAN", "starting_structure": "a calculated one from the Alexandria database"}, "ground_state": {"method": "r²SCAN", "program": "dft", "energy_above_hull_meV_per_atom": 67, "band_gap_eV": 0.69, "magnetic_order": "antiferromagnetic"}, "notes_on_the_results": {"notes": ["The remaining notes are on the crystal's structure and ground state.", "Another structure of this formula, one from the Materials Project in space group Cmme, lies 29 meV per atom below the crystal."]}, "run_times": {"this_property": ["HSE06 single point with band energies (16 atoms, 48 k-points, bands at 7 k-points, spin-polarised): 43 s on 16 vCPUs (AMD EPYC)."]}}